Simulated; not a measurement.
{"formula": "BiSb3Te6", "space_group": "Cm", "property": "large polarons", "method": {"name": "r²SCAN+rVV10, by Fröhlich's model and Feynman's solution of it, from the band masses, the Born charges and the vibrations at Γ, with the response to a field in r²SCAN", "program": "dft", "known_error": "In our tests on six simple semiconductors and halides, the electrons' coupling lay within 20% of the value that follows from measurements in five (listed by Devreese, arXiv:cond-mat/0004497) and was half of it in CuCl (whose measured phonon we took from memory), and holes, edges of d or f bands and compounds of Pb, Bi or Po weren't tested."}, "notes": ["Spin–orbit coupling is left out. Where the edge is made of the p, d or f levels of Bi or Sb or Te, it can change a mass severalfold, and the other values change with the mass.", "Masses are in electron masses, at the polar phonons' energy from each band edge, and α is the Fröhlich coupling. The model leaves out short-range forces, which can trap a carrier whatever its α.", "Here k is in the reciprocal vectors of the cell that is given.", "The remaining notes are on the crystal's structure and ground state.", "The ground state's two gaps alone don't show whether spin–orbit coupling has inverted the bands.", "Without spin–orbit coupling, the gap in r²SCAN+rVV10 of a compound of Pb, Bi or Po can be far wider than the real one, as it is in PbTe and Bi₂Te₃.", "With spin–orbit coupling a gap in r²SCAN+rVV10 is usually too narrow, unless the bands are inverted, so it needn't be nearer the real one than the gap without."], "caution": "Some of these results are doubtful; see the notes after them.", "values": {"electron_frohlich_coupling": 0.22, "electron_polaron_binding_meV": 3.4, "electron_polaron_mass_m_e": 0.12, "hole_frohlich_coupling": 0.207, "hole_polaron_binding_meV": 3.2, "hole_polaron_mass_m_e": 0.11, "mean_longitudinal_polar_phonon_meV": 15}, "structure": {"cell": {"a": 20.88, "b": 4.313, "c": 7.473, "beta": 96.87}, "sites": [["Bi", "2a", 0, 0, 0], ["Sb", "2a", 0.1931, 0, 0.3981], ["Sb", "2a", 0.4961, 0, 0.5022], ["Sb", "2a", 0.6881, 0, 0.8981], ["Te", "2a", 0.095, 0, 0.6962], ["Te", "2a", 0.2715, 0, 0.0896], ["Te", "2a", 0.4147, 0, 0.7988], ["Te", "2a", 0.5965, 0, 0.2028], ["Te", "2a", 0.7718, 0, 0.5937], ["Te", "2a", 0.9153, 0, 0.3132]], "relaxed_in": "r²SCAN+rVV10", "starting_structure": "a calculated one from the Alexandria database"}, "ground_state": {"method": "r²SCAN+rVV10", "program": "dft", "energy_above_hull_meV_per_atom": 0, "magnetic_order": "none"}, "notes_on_the_results": {"notes": ["ε∞ is 33.24 and ε₀ is 122, and 1/ε∞ − 1/ε₀, as a mean over directions, is 0.0207. The longitudinal polar modes that screen most lie between 12 and 19 meV.", "Electrons, at Γ: the conductivity mass is 0.12, and α uses ⟨√m⟩² = 0.13. Summed over the polar modes, α is 0.22, and with a mean phonon of 15 meV the length √(ħ/2mω) is 44.5 Å. The polaron is bound by 3.4 meV, and its mass is 0.12. By direction and band, the masses run from about 0.084 to 0.26 or more, so one mass stands for them only roughly. Another valley at a point near k = (0.8, 0, −0.18), 0.06 eV further from the gap, is left out.", "Holes, at Γ: the conductivity mass is 0.11, and α uses ⟨√m⟩² = 0.11. Summed over the polar modes, α is 0.21, and with a mean phonon of 15 meV the length √(ħ/2mω) is 47.3 Å. The polaron is bound by 3.2 meV, and its mass is 0.11.", "With so narrow a calculated gap, ε∞ and a light band's mass can be far off, and the polarons' values with them.", "Spin–orbit coupling more than halves the gap in r²SCAN+rVV10, so these values, which leave it out, may be far off."]}, "run_times": {"this_property": ["r²SCAN+rVV10 finite-difference Γ-point phonons with their ground state (10 atoms, 135 k-points): 4.7 min on 16 vCPUs (AMD EPYC).", "r²SCAN DFPT permittivity and Born charges with their ground state (10 atoms, 135 k-points, 675-point k-mesh for the density and further k-points of its own for the field's response): 6.2 min on 16 vCPUs (AMD EPYC).", "r²SCAN+rVV10 single point with band energies, 5 runs (10 atoms, 80 k-points): from 7 s (bands at 25 k-points) to 19 s (bands at 105 k-points) on 16 vCPUs (AMD EPYC), summing to 59 s.", "r²SCAN+rVV10 single point with band energies (10 atoms, 80 k-points, bands at 10 k-points): 28 s on 4 vCPUs (AMD EPYC).", "Together these used 3.2 vCPU-hours."]}}